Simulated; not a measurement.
{"formula": "AgGaGeO4", "space_group": "I-4", "property": "relaxed structure and formation energy", "method": {"name": "r²SCAN", "program": "dft", "known_error": "On oxides and halides in our tests, it missed measured formation enthalpies by 0.07 eV per atom and volumes by 1% on average. Its competing phases and elements may have used any of our builds. Put on one zero, their energies agreed within 0.13 meV per atom in nine of ten, but about one magnetic run in fifty ended in another state."}, "notes": ["A learned potential took the relaxation's first steps, and DFT finished it. No distortion of lower symmetry was looked for, except any that an order of spins or orbitals brings, so the crystal may be unstable against one.", "The hull is built from a list of measured and predicted phases of these elements, in the same method. Most of those were relaxed by a learned potential and then loosely by DFT, which in a few left the potential's cell as it was.", "In our tests the cohesive energies of 22 transition metals missed by 0.4 eV per atom on average, and a compound carries its elements' errors in proportion.", "Our list of phases has no other structure of this formula, so none was compared.", "r²SCAN puts Cu's and Ag's filled d levels too high, so such a compound's gap is typically 0.8 to 1.5 eV too narrow, and can close."], "structure": {"cell": {"a": 5.148, "c": 7.786}, "sites": [["Ag", "2a", 0, 0, 0], ["Ga", "2b", 0, 0, 0.5], ["Ge", "2c", 0, 0.5, 0.25], ["O", "8g", 0.1525, 0.2603, 0.3738]], "relaxed_in": "r²SCAN", "before_relaxation": {"source": "a calculated one from the Alexandria database", "space_group": "I-4", "cell": {"a": 5.213, "c": 7.919}, "sites": [["Ag", "2a", 0, 0, 0], ["Ga", "2b", 0, 0, 0.5], ["Ge", "2c", 0, 0.5, 0.25], ["O", "8g", 0.1519, 0.2604, 0.3738]]}}, "values": {"formation_energy_eV_per_atom": -1.525, "energy_above_hull_meV_per_atom": 67, "cohesive_energy_eV_per_atom": 4.52, "band_gap_eV": 1.62, "gap_is_direct": false, "least_direct_gap_eV": 1.98, "density_g_per_cm3": 5.06, "volume_Å3_per_atom": 14.74, "magnetic_order": "none", "dimensions_of_bonding": 3, "is_polar": false, "nearest_neighbours_Å": {"Ge–O": 1.75, "Ga–O": 1.84, "Ag–O": 2.39}, "neighbours": {"Ag": "4 O at 2.39 Å [AgO₄, with angles of 100 and 131°]", "Ga": "4 O at 1.84 Å [GaO₄ tetrahedron, angles 107 to 115°]", "Ge": "4 O at 1.75 Å [GeO₄ tetrahedron]", "O": "1 Ge at 1.75 Å, 1 Ga at 1.84 Å (Ge–O–Ga 128°) and 1 Ag at 2.39 Å"}, "shortest_distances_of_other_pairs_Å": {"Ag–Ge": 3.23, "Ga–Ge": 3.23, "Ag–Ga": 3.64}, "lowest_mixture_of_other_formulas": [{"formula": "AgGaO2", "space_group": "P6_3/mmc", "share_of_atoms": 0.571, "formation_energy_eV_per_atom": -1.423, "structure_is_from": "the Materials Project"}, {"formula": "GeO2", "space_group": "P4_2/mnm", "share_of_atoms": 0.429, "formation_energy_eV_per_atom": -1.818, "structure_is_from": "the Materials Project"}], "energy_above_that_mixture_meV_per_atom": 67}, "notes_on_the_results": {"notes": ["Through its 4 O, Ag shares corners with 4 Ga and 4 Ge. Through its 4 O, Ga shares corners with 4 Ag and 4 Ge. Through its 4 O, Ge shares corners with 4 Ag and 4 Ga.", "The formation energy is relative to fcc Ag, α-Ga, diamond Ge and O₂ molecules.", "No moments survive from a start with parallel spins.", "The band gap is indirect, from a point near k = (0.1, 0.64, 0) to Γ. The least direct gap lies at Γ. Here k is in the reciprocal axes of the conventional cell."]}, "run_times": {"relaxation_and_ground_state": ["The learned potential PET-MAD, first guess at the structure, which DFT may not use (7 atoms): 11 s on 4 vCPUs (AMD EPYC).", "r²SCAN single point, 2 runs (7 atoms): 12 s (5×5×5 k-mesh, spin-polarised) and 13 s (7×7×7 k-mesh) on 4 vCPUs (AMD EPYC).", "r²SCAN relaxation (7 atoms, 5×5×5 k-mesh, 5 steps): 10 s on 4 vCPUs (AMD EPYC).", "r²SCAN single point with band energies, 2 runs (7 atoms, 5×5×5 k-mesh): 8 s (bands at 21 k-points) and 14 s (bands at 79 k-points) on 4 vCPUs (AMD EPYC).", "Together these used 4.5 vCPU-minutes."]}}